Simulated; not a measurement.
{"formula": "BaMg2Ag2In2", "space_group": "R-3m", "property": "electric field gradients and quadrupole couplings", "method": {"name": "r²SCAN", "program": "dft", "known_error": "In our tests on 74 crystals, 83 quadrupole couplings of various elements lay typically 10% from the measured ones, and within 25% four times in five, though small ones can be far off."}, "notes": ["The gradients are for atoms at rest. Vzz is the tensor's principal value of largest size. A coupling is the size of eQVzz/h, for the isotope's tabulated quadrupole moment Q (Stone, IAEA, INDC(NDS)-0833, 2021).", "Spin–orbit coupling is left out, which can move the gradients at and beside In. In our tests it moved some heavy elements' by next to nothing, and Bi's in Bi₂Se₃ by over half."], "caution": "Some of these results are doubtful; see the notes after them.", "structure": {"cell": {"a": 4.722, "c": 28.4}, "sites": [["Ba", "3a", 0, 0, 0], ["Mg", "6c", 0, 0, 0.1407], ["Ag", "6c", 0, 0, 0.448], ["In", "6c", 0, 0, 0.2496]], "relaxed_in": "r²SCAN", "starting_structure": "a calculated one from the Alexandria database"}, "values": {"sites": {"Ba": {"Vzz_1e21_V_per_m2": -0.46, "asymmetry": 0.0, "isotope": "137Ba", "quadrupole_coupling_size_MHz": 2.62, "highest_NQR_line_MHz": 1.31}, "Mg": {"Vzz_1e21_V_per_m2": 0.46, "asymmetry": 0.0, "isotope": "25Mg", "quadrupole_coupling_size_MHz": 2.2, "highest_NQR_line_MHz": 0.661}, "Ag": {"Vzz_1e21_V_per_m2": 2.87, "asymmetry": 0.0}, "In": {"Vzz_1e21_V_per_m2": -5.91, "asymmetry": 0.0, "Vzz_axis": "along c (towards a neighbouring Mg)", "isotope": "115In", "quadrupole_coupling_size_MHz": 110, "highest_NQR_line_MHz": 18.4}}}, "ground_state": {"method": "r²SCAN", "program": "dft", "energy_above_hull_meV_per_atom": 94, "magnetic_order": "none"}, "notes_on_the_results": {"notes": ["By Löwdin's projections, In's p orbital along the axis of Vzz holds 1.09 electrons, and the two across it 0.92 each on average. These counts move charge from anions to cations, so they compare only between sites with like neighbours, and to about 0.03 electron. In our tests an imbalance of under 0.2 electron followed the gradient poorly.", "At Ba, Mg and Ag, a coarser mesh of k-points may change the gradient by up to a quarter, or by 0.04 × 10²¹ V/m² where it is small."]}, "run_times": {"this_property": ["r²SCAN single point with electric field gradients, 2 runs (7 atoms): 10 s (1,323 k-points) and 15 s (2,700 k-points) on 16 vCPUs (Intel Xeon).", "r²SCAN single point (7 atoms, 578 k-points): 31 s on 4 vCPUs (Intel Xeon).", "Together these used 8.7 vCPU-minutes."]}}